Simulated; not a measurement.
{"material": "amorphous SiO₂/largely crystalline HfO₂ with an oxide layer of 75% Ta and 25% V", "family": "dipole layers between amorphous silica and largely crystalline hafnia", "design": {"dopant": "Ta", "codopant": "V", "share": 25}, "added_cations_1e14_per_cm2": {"Ta": 5.44, "V": 1.81}, "method": "Learned potentials made this structure. NEP89 quenched the two films, and PET-MAD relaxed them, and then, with every mass set to 25 u, melted the middle of the stack at 5000 K, held it at 3200 K for 4.5 ps, cooled it to 1400 K in 9 ps and then to 100 K, and relaxed it. r²SCAN at 500 eV (PAW, Γ point, dipole correction) then relaxed it for up to 12 steps, towards 0.12 eV/Å. Atoms tagged 0 stayed where the potentials put them, and those tagged 2 moved as one body. The undoped stacks' and crystalline oxides' values were calculated beforehand in the DFT code, with the same PAW files. A threshold shift is the vacuum step of a blank, which is the same stack with a layer of HfO₂, less this stack's.", "check_against_measurements": "This method missed its check: for six elements, differences between mean shifts were 0.32 V off, where 0.25 was allowed and predicting no change gives 0.44. That supports a large change's direction, and not its size. The other quantities are unchecked. No measured shift was compared for V.", "limits": "There is no silicon channel, gate metal or fixed charge, and the layer was put at the interface by hand. The potentials have no explicit long-range electrostatics. PET-MAD's energies favour large dipoles more than r²SCAN's do, so it probably exaggerates differences between layers. The slab's free faces can set its gap. The melt's height is fixed by an assumed volume for each oxide, which the added thickness mostly repeats.", "note": "This is one small glass. Its step scatters from glass to glass by 0.6 to 1.2 V, depending on the layer, so only the mean of many is a prediction. A state's shares are as the DFT code divides it among the atoms, and another division would give other shares.", "zero_of_the_shifts": "The blank only adds HfO₂ to HfO₂, which should shift nothing, yet its vacuum step lies 0.26 ± 0.05 V from that of the stack with no layer, for an unknown cause. So the zero of these shifts is unsure by about that much, and those from the blank were mostly more negative than the measured ones. This layer's mean shift is negative from the blank and positive from the stack with no layer, so the calculation doesn't show which way it moves a threshold.", "threshold_shift_of_all_cells_V": {"mean": -0.199, "standard_error": 0.051, "cells": 126, "mean_from_the_stack_with_no_layer": 0.058}, "r2SCAN": {"vacuum_step_hafnia_less_silica_eV": -1.017, "slab_gap_eV": 2.483, "highest_filled_state_shares": {"O": 0.95, "Si": 0.0, "Hf": 0.05, "V": 0.0, "Ta": 0.0}, "lowest_empty_state_shares": {"O": 0.28, "Si": 0.01, "Hf": 0.01, "V": 0.67, "Ta": 0.03}, "threshold_shift_V": -0.844, "largest_force_left_eV_per_angstrom": 0.5, "dopants": {"Ta": {"effective_coordination_number": 4.47, "oxygen_bond_angstrom": 1.921, "share_of_its_oxygens_on_Si": 0.16, "share_of_its_oxygens_on_Hf": 0.64}, "V": {"effective_coordination_number": 3.88, "oxygen_bond_angstrom": 1.713, "share_of_its_oxygens_on_Si": 0.25, "share_of_its_oxygens_on_Hf": 0.62}}, "Si_O_Si_bridges": 43, "oxygens_on_one_Si": 10, "O_O_bonds": 0}, "structure_from_the_learned_potentials": {"cell_angstrom": [10.5, 10.5, 30.0], "elements": "O O O O Si O Si O O O O O Si O O Si Si Si O Si Si O O O Si O Si O O Si O O O Si O O O O O Si Si O O Si O O O O O Si Si O O O O O O Si Si O Si O O O Si Si O O Si O O Si O Hf Hf O O O O O O O O O O O O Hf O O Hf Hf O O O Hf Hf O O Hf O Hf Hf O Hf Hf Hf Hf O O Hf O Hf O O O O O O O O O O Hf O O O O Hf Hf Hf Hf O O O O Hf O Hf O O Hf O O V Ta O O O O O O O O O O Ta Ta Ta O O Ta O V Ta O O O O O O O", "tags": "0100111100100001010001101111000100100000111011001000101111110001101011012121122222111221122212221112111211211122221211112111212221121222222121111111111111111111111111111111", "positions_angstrom": [[7.958, 3.794, 7.737], [6.149, 8.434, 10.101], [5.118, 6.359, 5.437], [9.864, 5.05, 6.186], [2.967, 9.59, 9.719], [1.033, 2.813, 9.978], [3.779, 4.998, 10.42], [9.691, 3.625, 13.568], [9.252, 0.925, 7.889], [0.346, 1.408, 5.756], [4.463, 3.962, 11.471], [6.62, 9.999, 7.751], [1.799, 3.466, 8.7], [5.679, 4.941, 7.526], [5.818, 0.955, 5.578], [10.148, 7.987, 11.94], [1.825, 1.175, 6.433], [6.238, 6.808, 10.27], [1.164, 7.209, 6.644], [4.845, 2.131, 6.129], [5.746, 4.946, 5.893], [6.367, 3.347, 9.824], [6.933, 3.412, 12.415], [1.703, 10.051, 6.439], [0.992, 1.313, 10.662], [4.906, 6.013, 9.862], [6.279, 6.038, 13.35], [5.036, 5.1, 13.734], [5.318, 7.782, 7.767], [0.31, 5.913, 7.218], [3.46, 8.271, 6.092], [0.486, 1.63, 12.154], [8.858, 8.914, 8.918], [5.643, 9.071, 8.7], [3.471, 8.52, 10.857], [2.117, 8.838, 8.517], [7.311, 4.863, 5.428], [4.976, 3.59, 5.377], [1.847, 2.175, 7.721], [2.095, 8.552, 6.919], [8.861, 7.326, 9.291], [9.491, 9.44, 12.243], [8.033, 0.35, 10.468], [9.296, 1.217, 6.259], [7.597, 5.473, 14.098], [3.219, 4.043, 9.245], [4.357, 10.012, 9.018], [9.771, 6.56, 8.244], [7.467, 6.486, 9.266], [6.4, 3.652, 8.21], [5.002, 7.804, 6.167], [8.697, 2.614, 5.683], [9.294, 7.196, 10.836], [8.28, 0.032, 5.71], [6.961, 9.592, 12.663], [1.122, 8.17, 11.347], [2.666, 5.956, 11.117], [9.094, 10.498, 9.226], [6.879, 8.816, 14.093], [10.316, 7.03, 13.216], [6.719, 10.214, 6.114], [3.318, 1.574, 5.855], [5.481, 2.404, 7.639], [0.007, 0.267, 9.927], [8.226, 10.438, 12.042], [8.514, 4.124, 6.241], [2.386, 0.444, 10.429], [6.064, 8.851, 5.489], [5.778, 3.019, 11.315], [2.836, 7.493, 13.268], [1.253, 4.799, 7.95], [2.543, 7.48, 11.685], [6.295, 2.434, 22.799], [6.149, 9.377, 20.471], [7.76, 2.432, 24.192], [4.495, 4.109, 16.559], [2.456, 4.453, 20.463], [1.042, 5.934, 22.803], [1.042, 9.439, 22.799], [1.045, 2.438, 22.809], [9.018, 9.448, 22.602], [3.806, 7.688, 24.558], [10.498, 0.285, 20.913], [9.314, 5.337, 18.752], [0.932, 9.35, 18.859], [6.612, 4.18, 24.621], [3.769, 9.449, 22.603], [9.194, 6.552, 14.698], [2.135, 4.128, 13.525], [3.804, 4.186, 24.569], [5.182, 7.683, 23.093], [7.765, 5.931, 24.191], [4.757, 8.116, 16.38], [1.367, 7.687, 24.611], [9.02, 2.435, 22.61], [5.176, 0.685, 23.091], [3.612, 6.253, 20.506], [1.309, 5.902, 18.547], [7.859, 8.395, 20.482], [10.426, 0.687, 23.094], [5.281, 0.715, 21.009], [4.975, 6.122, 16.936], [8.986, 6.737, 20.36], [6.618, 7.682, 24.617], [1.727, 9.606, 20.677], [0.949, 2.471, 13.918], [7.765, 9.436, 24.188], [6.425, 2.236, 20.269], [7.115, 5.706, 19.909], [7.078, 1.116, 17.127], [2.514, 5.934, 24.188], [6.292, 9.434, 22.803], [2.513, 2.436, 24.197], [9.052, 4.186, 24.565], [10.098, 3.099, 17.873], [1.36, 0.684, 24.62], [2.125, 2.844, 18.661], [2.54, 7.788, 20.413], [4.692, 2.479, 14.421], [5.863, 9.355, 18.508], [9.052, 0.684, 24.566], [10.446, 7.852, 21.022], [5.177, 3.787, 20.988], [0.674, 7.629, 17.722], [6.609, 0.685, 24.617], [10.235, 6.611, 16.293], [3.802, 0.687, 24.565], [1.364, 4.188, 24.623], [10.43, 7.687, 23.09], [3.393, 2.617, 20.51], [9.319, 9.824, 19.649], [10.428, 4.184, 23.097], [5.161, 7.678, 20.992], [9.019, 5.937, 22.606], [9.056, 7.688, 24.559], [3.772, 5.932, 22.605], [2.513, 9.439, 24.187], [3.769, 2.439, 22.611], [5.177, 4.181, 23.096], [6.41, 9.938, 15.142], [6.293, 5.93, 22.806], [3.54, 2.5, 17.284], [4.015, 9.749, 14.182], [9.393, 7.899, 18.63], [7.654, 4.924, 18.555], [0.733, 4.225, 19.177], [3.403, 6.083, 15.478], [9.42, 0.356, 17.874], [10.3, 1.642, 15.457], [5.863, 7.527, 13.975], [4.329, 6.066, 18.68], [8.336, 1.256, 13.019], [7.456, 3.231, 18.774], [4.78, 2.294, 18.988], [5.25, 1.512, 11.788], [6.926, 5.638, 17.137], [3.352, 8.103, 15.025], [3.589, 4.236, 14.664], [5.818, 10.321, 16.908], [6.553, 6.354, 11.793], [7.627, 0.514, 20.08], [9.104, 1.857, 16.879], [8.258, 8.243, 14.674], [8.159, 2.902, 13.631], [4.313, 0.986, 13.411], [1.915, 8.394, 16.109], [4.182, 0.68, 16.763], [2.586, 1.34, 13.308], [7.88, 2.76, 15.285], [10.377, 4.309, 20.794], [2.672, 0.791, 20.51], [2.362, 2.903, 15.663]]}, "structure_after_r2SCAN": {"cell_angstrom": [10.5, 10.5, 30.0], "elements": "O O O O Si O Si O O O O O Si O O Si Si Si O Si Si O O O Si O Si O O Si O O O Si O O O O O Si Si O O Si O O O O O Si Si O O O O O O Si Si O Si O O O Si Si O O Si O O Si O Hf Hf O O O O O O O O O O O O Hf O O Hf Hf O O O Hf Hf O O Hf O Hf Hf O Hf Hf Hf Hf O O Hf O Hf O O O O O O O O O O Hf O O O O Hf Hf Hf Hf O O O O Hf O Hf O O Hf O O V Ta O O O O O O O O O O Ta Ta Ta O O Ta O V Ta O O O O O O O", "tags": "0100111100100001010001101111000100100000111011001000101111110001101011012121122222111221122212221112111211211122221211112111212221121222222121111111111111111111111111111111", "positions_angstrom": [[7.958, 3.794, 7.737], [6.138, 8.437, 10.093], [5.118, 6.359, 5.437], [9.864, 5.05, 6.186], [2.968, 9.591, 9.716], [1.039, 2.813, 9.975], [3.783, 5.001, 10.38], [9.735, 3.662, 13.342], [9.252, 0.925, 7.889], [0.346, 1.408, 5.756], [4.489, 4.01, 11.456], [6.62, 9.999, 7.751], [1.799, 3.466, 8.7], [5.679, 4.941, 7.526], [5.818, 0.955, 5.578], [10.041, 8.043, 11.947], [1.825, 1.175, 6.433], [6.232, 6.81, 10.198], [1.164, 7.209, 6.644], [4.845, 2.131, 6.129], [5.746, 4.946, 5.893], [6.395, 3.396, 9.824], [6.994, 3.576, 12.411], [1.703, 10.051, 6.439], [1.025, 1.304, 10.648], [4.888, 6.028, 9.81], [6.237, 6.256, 13.251], [5.024, 5.286, 13.63], [5.318, 7.782, 7.767], [0.31, 5.913, 7.218], [3.46, 8.271, 6.092], [0.547, 1.596, 12.15], [8.858, 8.914, 8.918], [5.643, 9.071, 8.7], [3.401, 8.5, 10.849], [2.117, 8.838, 8.517], [7.311, 4.863, 5.428], [4.976, 3.59, 5.377], [1.847, 2.175, 7.721], [2.095, 8.552, 6.919], [8.849, 7.327, 9.284], [9.559, 9.58, 12.116], [8.079, 0.477, 10.374], [9.296, 1.217, 6.259], [7.51, 5.881, 14.149], [3.236, 4.019, 9.222], [4.357, 10.012, 9.018], [9.771, 6.56, 8.244], [7.45, 6.505, 9.179], [6.4, 3.652, 8.21], [5.002, 7.804, 6.167], [8.697, 2.614, 5.683], [9.197, 7.22, 10.852], [8.28, 0.032, 5.71], [7.041, 9.6, 12.395], [1.028, 8.035, 11.368], [2.639, 5.931, 11.045], [9.137, 10.498, 9.203], [6.641, 9.112, 13.868], [9.95, 7.327, 13.37], [6.719, 10.214, 6.114], [3.318, 1.574, 5.855], [5.481, 2.404, 7.639], [0.068, 0.253, 9.875], [8.28, 10.543, 11.93], [8.514, 4.124, 6.241], [2.422, 0.457, 10.413], [6.064, 8.851, 5.489], [5.841, 3.121, 11.332], [2.77, 7.422, 13.228], [1.253, 4.799, 7.95], [2.485, 7.432, 11.65], [6.402, 2.694, 22.572], [6.29, 9.586, 20.261], [7.866, 2.691, 23.964], [4.646, 4.303, 16.453], [2.587, 4.671, 20.277], [1.148, 6.194, 22.575], [1.149, 9.698, 22.571], [1.151, 2.697, 22.581], [9.124, 9.707, 22.374], [3.912, 7.948, 24.33], [10.652, 0.538, 20.729], [9.445, 5.488, 18.398], [0.985, 9.644, 18.7], [6.719, 4.439, 24.394], [3.876, 9.708, 22.375], [8.89, 7.079, 14.944], [2.122, 4.316, 13.454], [3.911, 4.446, 24.341], [5.288, 7.942, 22.865], [7.871, 6.191, 23.963], [4.958, 8.319, 16.107], [1.474, 7.946, 24.383], [9.127, 2.695, 22.382], [5.282, 0.944, 22.864], [3.708, 6.512, 20.267], [1.474, 6.004, 18.222], [7.928, 8.487, 20.306], [10.533, 0.947, 22.866], [5.417, 0.978, 20.779], [5.139, 6.28, 16.752], [9.145, 6.843, 20.145], [6.724, 7.942, 24.39], [1.87, 9.86, 20.472], [1.033, 2.587, 13.838], [7.871, 9.695, 23.96], [6.596, 2.439, 20.022], [7.329, 5.696, 19.704], [7.223, 0.975, 16.726], [2.621, 6.194, 23.96], [6.398, 9.693, 22.575], [2.619, 2.695, 23.969], [9.158, 4.446, 24.337], [10.31, 3.222, 17.754], [1.467, 0.944, 24.393], [2.359, 3.054, 18.473], [2.58, 7.992, 19.935], [4.752, 2.673, 14.435], [5.958, 9.495, 18.316], [9.158, 0.943, 24.339], [10.537, 8.107, 20.806], [5.33, 3.989, 20.748], [0.881, 7.875, 17.659], [6.716, 0.944, 24.389], [10.292, 7.051, 16.225], [3.909, 0.947, 24.337], [1.47, 4.448, 24.395], [10.536, 7.947, 22.862], [3.575, 2.84, 20.281], [9.445, 9.946, 19.578], [10.535, 4.443, 22.869], [5.193, 7.938, 20.776], [9.126, 6.197, 22.378], [9.163, 7.948, 24.331], [3.878, 6.192, 22.378], [2.62, 9.698, 23.959], [3.876, 2.699, 22.383], [5.283, 4.44, 22.869], [5.936, 10.447, 14.525], [6.4, 6.19, 22.578], [3.74, 2.645, 17.09], [3.66, 9.866, 14.006], [9.537, 8.048, 18.51], [7.833, 5.028, 18.274], [0.913, 4.405, 18.959], [3.452, 6.227, 15.459], [9.494, 0.537, 17.809], [10.36, 1.774, 15.355], [5.69, 7.788, 13.66], [4.572, 6.287, 18.515], [8.332, 1.301, 12.968], [7.678, 3.273, 18.357], [4.986, 2.496, 18.752], [5.372, 1.615, 11.836], [7.142, 5.931, 16.917], [3.355, 8.241, 14.862], [3.584, 4.439, 14.578], [5.853, 10.282, 16.626], [6.594, 6.35, 11.695], [7.746, 0.674, 19.911], [9.191, 2.005, 16.8], [7.81, 8.745, 14.949], [8.233, 2.961, 13.552], [4.438, 1.135, 13.456], [2.05, 8.596, 16.078], [4.293, 0.752, 16.669], [2.722, 1.592, 13.254], [7.979, 2.988, 15.216], [10.453, 4.722, 20.537], [2.836, 1.01, 20.282], [2.432, 3.085, 15.58]]}, "run_times": ["melt and quench of 2 cells with the learned potential PET-MAD, 64 runs (172 atoms): 2,149 to 5,078 s each on 4 vCPUs (AMD EPYC, Intel Xeon).", "r²SCAN relaxation, 128 runs (172 atoms): 144 to 738 s each on 16 vCPUs (AMD EPYC, Intel Xeon).", "HSE06 single point, 4 runs (172 atoms): 580 to 1,245 s each on 16 vCPUs (AMD EPYC, Intel Xeon)."]}